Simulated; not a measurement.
{"formula": "Sr4Y2Cu4Fe2O15", "space_group": "Fmmm", "property": "lattice thermal conductivity", "of": {"temperature_K": 300}, "method": {"name": "harmonic phonons by finite displacements in r²SCAN+U", "program": "Our DFT code for the forces and phonopy 4.13 for the interpolation, with our own scripts for the force constants and sums", "known_error": "In our tests of r²SCAN, 11 of 136 crystals with a measured structure had an imaginary mode, and in 7 crystals whose lowest mode was at 20i to 73i cm⁻¹, VASP's lay within 9 cm⁻¹ of it."}, "notes": ["The electrons are smeared by 0.15 eV, which weakens any anomaly that comes from the Fermi surface.", "r²SCAN can invent an imaginary mode in a magnetic metal: in our test it gave a stable ferromagnet (hcp Co) a large one, in two programs.", "The k-points can move a metal's low modes far: in our tests a denser mesh raised one by half in one metal, and made a large imaginary one real in another.", "The remaining notes are on the crystal's structure and ground state.", "r²SCAN binds monovalent Cu in oxides too weakly against divalent Cu and the metal, by about 0.1 eV for each Cu atom in our test against measurement. So it makes Cu₂O unstable against CuO and Cu, though the real one is stable.", "r²SCAN+U can choose the wrong magnetic order, or give one to a crystal that really has none."], "caution": "Some of these results are doubtful; see the notes after them.", "values": {"conductivity_W_per_m_K": null}, "structure": {"cell": {"a": 7.649, "b": 7.688, "c": 22.332}, "sites": [["Sr", "16m", 0, 0.2416, 0.0916], ["Y", "8c", 0, 0.25, 0.25], ["Cu", "16n", 0.2475, 0, 0.3239], ["Fe", "8g", 0.2423, 0, 0], ["O", "4a", 0, 0, 0], ["O", "8e", 0.25, 0.25, 0], ["O", "8i", 0, 0, 0.1801], ["O", "8i", 0, 0, 0.3089], ["O", "16j", 0.25, 0.25, 0.1855], ["O", "16n", 0.2161, 0, 0.4192]], "relaxed_in": "r²SCAN+U (U = 2.5 eV on Fe)", "starting_structure": "a calculated one from the Materials Project"}, "ground_state": {"method": "r²SCAN+U", "program": "our DFT code", "energy_above_hull_meV_per_atom": 43, "magnetic_order": "antiferromagnetic"}, "notes_on_the_results": {"notes": ["No conductivity was calculated, since the Boltzmann equation needs every phonon to be real.", "The imaginary modes weren't calculated again with more k-points, although too few can make one where the bands are steep.", "There are imaginary modes at 4 of the 5 wavevectors that were calculated. The lowest calculated mode is 97i cm⁻¹ at Γ. It has 94% of its kinetic energy on O. O moves furthest. So the crystal, as calculated, would distort at 0 K, unless zero-point motion prevents it. Heat can make such a structure stable, which harmonic phonons can't show.", "The remaining notes are on the crystal's structure and ground state.", "The crystal comes out as a metal with its U, which suits insulators: a U favours moments, and an order of charges or orbitals that would open a gap can be missed."]}, "run_times": {"this_property": ["Our DFT code, r²SCAN+U single point, 113 runs (spin-polarised): from 1.9 min (27 atoms, 192 k-points) to 10 min (54 atoms, 96 k-points) on 16 vCPUs (Intel Xeon), summing to 11 h.", "phonopy, phonon spectrum and thermal properties from given force constants (27 atoms): 3 s on 4 vCPUs (AMD EPYC).", "phonopy, phonon density of states from given force constants (27 atoms): 2 s on 4 vCPUs (AMD EPYC).", "Together these used 172 vCPU-hours."]}}